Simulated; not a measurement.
{"formula": "Cs2TlAgBr6", "space_group": "Fm-3m", "property": "the band gap in LAK, TASK, mTASK or HLE17, semilocal stand-ins for a hybrid", "method": {"name": "a meta-GGA made for gaps, starting from the crystal as relaxed in r²SCAN+rVV10", "program": "VASP 6.6.1", "settings": {"functional": "LAK"}, "run_in": "LAK", "in_general": "Each meta-GGA is self-consistent on the ground state's structure and magnetic order, without spin–orbit coupling. Against measured gaps, our mean signed errors for s–p semiconductors and for insulators over 4.5 eV were: TASK +0.1 and −0.5 eV, mTASK +0.4 and +0.5, LAK −0.2 and −2.4, HLE17 −0.3 and −1.7, and r²SCAN −0.6 and −2.5. All were low for oxides with empty d shells, and TASK averaged −0.7 in oxides and fluorides. VASP gives the levels, and our own scripts find the band edges. Any check in GPAW calls Libxc through a wrapper of our own for LAK and HLE17, and makes some of its PAW files afresh."}, "structure": {"cell": {"a": 11.046}, "sites": [["Cs", "8c", 0.25, 0.25, 0.25], ["Tl", "4a", 0, 0, 0], ["Ag", "4b", 0.5, 0.5, 0.5], ["Br", "24e", 0.2521, 0, 0]], "relaxed_in": "r²SCAN+rVV10", "starting_structure": "a calculated one from the Materials Project"}, "values": {"band_gap_in_LAK_in_eV": 0, "excess_of_the_least_direct_gap_over_the_band_gap_in_LAK_in_eV": null}, "notes_on_the_results": {"notes": ["Band gap in LAK, by VASP, on the structure that r²SCAN+rVV10 gave: none, as the valence and conduction bands overlap, by at least 0.14 eV. The valence bands' top is at Γ, and the conduction bands' bottom at a point near k = (0.14, 0.14, 0.14). The bands cross or nearly do, for instance at Γ. It was run without spin, as the ground state has no moments, so a gap that needs moments, as a Mott insulator's does, would be missed. Here k is in the reciprocal axes of the conventional cell.", "Band gap in r²SCAN+rVV10 itself, by our DFT code in the ground state: none, as the valence and conduction bands overlap, by at least 0.19 eV. The valence bands' top is at Γ, and the conduction bands' bottom at a point near k = (0.17, 0.17, 0.17). The bands cross or nearly do, for instance at Γ."]}, "run_times": {"this_calculation": ["VASP, LAK ground state and band-edge search (10 atoms, 4×4×4 k-mesh): 9.2 min on 16 vCPUs (AMD EPYC)."]}}